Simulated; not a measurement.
{"formula": "BaZrWO6", "space_group": "P-31c", "property": "band gap", "method": {"name": "HSE06, without phonons or spin–orbit coupling, but for the values that name the coupling", "program": "dft"}, "notes": ["The change that spin–orbit coupling makes to the gap is from HSE06 made self-consistent with it."], "values": {"band_gap_eV": 4.91, "gap_type": "direct", "valence_top_at": "Γ", "conduction_bottom_at": "Γ", "least_direct_gap_eV": 4.91, "band_gap_with_spin_orbit_eV": 4.83, "least_direct_gap_with_spin_orbit_eV": 4.83}, "structure": {"cell": {"a": 5.416, "c": 11.268}, "sites": [["Ba", "2b", 0, 0, 0], ["Zr", "2c", "1/3", "2/3", 0.25], ["W", "2d", "2/3", "1/3", 0.25], ["O", "12i", 0.0226, 0.4018, 0.6517]], "relaxed_in": "r²SCAN", "starting_structure": "a calculated one from the Alexandria database"}, "ground_state": {"method": "r²SCAN", "program": "dft", "energy_above_hull_meV_per_atom": 91, "band_gap_eV": 3.84, "band_gap_with_spin_orbit_eV": 3.76, "magnetic_order": "none"}, "notes_on_the_results": {"on_the_method": {"known_error": "In our tests on 35 oxides of early transition metals to which it gave over 4 eV, HSE06's gap was always wider than the measured one, mostly an edge of absorption, by 1.0 eV on average."}}, "run_times": {"this_property": ["HSE06 single point with band energies (18 atoms, 32 k-points, bands at 3 k-points): 27 s on 16 vCPUs (AMD EPYC).", "HSE06 single point (18 atoms, 18 k-points): 13 s on 16 vCPUs (AMD EPYC).", "HSE06+SOC single point (18 atoms, 18 k-points): 61 s on 16 vCPUs (AMD EPYC).", "Together these used 27 vCPU-minutes."]}}